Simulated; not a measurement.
{"formula": "C8H7BF4O2Si", "space_group": "P-1", "property": "orbital make-up of the electronic states", "method": {"name": "r²SCAN+rVV10, with Löwdin's projections of the states", "program": "our DFT code", "known_error": "In our tests on 61 crystals, our DFT code and VASP agreed within 0.05 eV on a centre and 1 point on a share nine times in ten, but another choice of orbitals often changes a share by 10 to 60% of itself, and typically moves a centre by 0.1 eV, or by 0.3 for an early metal's d and 0.7 for a metal's p."}, "notes": ["Our DFT code projects the states on free atoms' orbitals, made orthogonal by Löwdin's method, and our own script averages over energy, so counts and shares are approximate.", "A shell's centre is the mean energy of the middle 80% of its filled states, over all its element's atoms, and its marks are the means around their 10% and 90% points. Its count includes its share of the bonds, so a formally empty shell has one too.", "Energies are from the valence-band top, and states are counted down to −12 eV. A shell may have gaps between its marks, so its centre is a mean and needn't be a level. Weight in a distant band can pull a mark far out, and the centre too.", "The shares of the highest filled and the lowest empty state are means over any states that are degenerate with them. Those within 0.3 eV can differ, since a flatter band nearby can outweigh that state.", "The rest of the states lies in shells that aren't named, such as most elements' outer s, or in no orbital, as between the atoms.", "The remaining notes are on the crystal's structure and ground state.", "In a crystal of molecules, the gap in r²SCAN+rVV10 was typically 35 to 45% narrower than by G₀W₀ in our tests."], "caution": "Some of these results are doubtful; see the notes after them.", "structure": {"cell": {"a": 6.896, "b": 8.09, "c": 9.131, "alpha": 84.35, "beta": 88.15, "gamma": 83.45}, "sites": [["H", "2i", -0.0176, 0.2218, 0.0972], ["H", "2i", 0.0356, 0.0263, 0.202], ["H", "2i", 0.1468, 0.0629, 0.0272], ["H", "2i", 0.3592, 0.9119, 0.7197], ["H", "2i", 0.4285, 0.9951, 0.8801], ["H", "2i", 0.4877, 0.9243, 0.2931], ["H", "2i", 0.4978, 0.6467, 0.0494], ["Si", "2i", 0.3051, 0.1958, 0.2134], ["B", "2i", 0.3706, 0.5064, 0.1997], ["C", "2i", 0.0976, 0.1211, 0.1267], ["C", "2i", 0.1697, 0.3399, 0.6407], ["C", "2i", 0.1853, 0.2399, 0.5247], ["C", "2i", 0.2151, 0.5033, 0.6164], ["C", "2i", 0.2477, 0.2995, 0.3869], ["C", "2i", 0.2737, 0.5658, 0.477], ["C", "2i", 0.2927, 0.4664, 0.3614], ["C", "2i", 0.4783, 0.9611, 0.7711], ["O", "2i", 0.3724, 0.3707, 0.1175], ["O", "2i", 0.4359, 0.6514, 0.1474], ["F", "2i", 0.1096, 0.2827, 0.774], ["F", "2i", 0.1373, 0.0835, 0.5511], ["F", "2i", 0.2018, 0.5992, 0.7279], ["F", "2i", 0.3126, 0.7253, 0.4601]], "relaxed_in": "r²SCAN+rVV10", "starting_structure": "a measured one from the Crystallography Open Database"}, "values": {"filled_shells": {"H 1s": {"electrons_per_atom": 0.6, "centre_eV": -5.17, "lower_mark_eV": -11.5, "upper_mark_eV": -2.9}, "Si 3p": {"electrons_per_atom": 1.5, "centre_eV": -4.24, "lower_mark_eV": -10.9, "upper_mark_eV": -1.6}, "B 2p": {"electrons_per_atom": 1.3, "centre_eV": -5.01, "lower_mark_eV": -8.5, "upper_mark_eV": -2.6}, "C 2p": {"electrons_per_atom": 2.8, "centre_eV": -4.56, "lower_mark_eV": -9.4, "upper_mark_eV": -0.9}, "O 2p": {"electrons_per_atom": 4.9, "centre_eV": -4.27, "lower_mark_eV": -8.0, "upper_mark_eV": -2.0}, "F 2p": {"electrons_per_atom": 5.2, "centre_eV": -6.09, "lower_mark_eV": -9.3, "upper_mark_eV": -3.2}}, "shares_within_0.3_eV_of_the_valence_band_top_percent": {"C 2p": 78, "F 2p": 20, "O 2p": 1, "the rest": 1}, "shares_within_0.3_eV_of_the_conduction_band_bottom_percent": {"C 2p": 74, "B 2p": 11, "F 2p": 5, "O 2p": 4, "Si 3p": 1, "the rest": 5}, "shares_of_the_highest_filled_state_percent": {"C 2p": 78, "F 2p": 19, "O 2p": 1, "the rest": 1}, "shares_of_the_lowest_empty_state_percent": {"C 2p": 75, "B 2p": 9, "F 2p": 6, "O 2p": 4, "Si 3p": 1, "the rest": 5}}, "ground_state": {"method": "r²SCAN+rVV10", "program": "our DFT code", "energy_above_hull_meV_per_atom": 436, "magnetic_order": "none"}, "notes_on_the_results": {"notes": ["What a shell has below the lowest energy that is counted, as in the 2s bands of N, O and F, is left out, so its count can be short. That limit may run through a band here, so the marks and centres of H 1s and Si 3p may depend on it.", "The remaining notes are on the crystal's structure and ground state.", "Its volume ends 6% smaller than in the measured structure from which it began. The calculation leaves out thermal and zero-point expansion."]}, "run_times": {"this_property": ["Our DFT code, r²SCAN+rVV10 single point with density of states (46 atoms, 36 k-points, 336-point k-mesh for the density of states): 78 s on 16 vCPUs (AMD EPYC)."]}}